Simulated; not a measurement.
{"series": "Core levels after adsorption of MeSO3H on Ru(0001)", "what_changes": "how the surface is ended", "about": "These values are gathered from the members' own records, and the series may have further members that aren't given here. A pair of members is compared in the methods that have both. The methods disagree on it if two put it in opposite orders, each by more than any stated margin, and it's otherwise too close to tell if one is within that margin. Signs are counted likewise. A percentage is null where the mean size is within the margin. Agreement between methods doesn't show that they're right.", "quantities": [{"quantity": "O 1s binding energy from the Fermi level, in eV", "methods_and_checks": ["Plane-wave PAW DFT in VASP 6.6.1, as the difference of total energies with and without a core hole, corrected on a surface for the hole's periodic images. Each functional takes the same structure, which r²SCAN+rVV10 in our DFT code relaxed, mostly from a learned potential's proposal. Each element's binding energies are tied to one measured line, so the functionals' agreement on their size shows little, and it's their changes between members that test them. The runs have a frozen core, and on our test molecules r²SCAN's 2p shifts of Al, Si, P and S were on average 6 to 7% larger than all-electron PySCF's, by up to 0.6 eV, and some metals' were off by as large a share or more. A small shift whose initial- and final-state parts nearly cancel can be off by a larger one. A member with unlike atoms of an element gives the sort that its note names. Unless the quantity names an element, that atom can be of another element from one member to the next, as the one that binds comes first. Outside metals each face has its own zero, its vacuum level, so a change of binding energy between faces includes that of their potentials, and spectra wouldn't show it as it stands. Members can differ in their site and coverage, and their own records have the known errors."], "members": [{"member": "bare Ru(0001)", "note": "1s of O in MeSO3H, bonded to S, and to Ru of the surface; its sort is unchecked against measurements", "r²SCAN": 532.82, "RPBE": 532.69, "PBEsol": 532.74}, {"member": "Ru(0001), with a quarter layer of O in hcp hollows (2×2)", "note": "1s of O in MeSO3H, bonded to S, and to Ru of the surface; its sort is unchecked against measurements", "r²SCAN": 532.02, "RPBE": 531.97, "PBEsol": 532.03}], "agreement": {"margin": 0.1, "all methods": {"on_each_member's_sign": {"agree": 2, "disagree": 0}, "on_each_pair's_order": {"agree": 1, "disagree": 0}}, "RPBE against r²SCAN": {"on_each_member's_sign": {"agree": 2, "disagree": 0}, "on_each_pair's_order": {"agree": 1, "disagree": 0}, "mean_difference": -0.09, "mean_absolute_difference_as_percent_of_the_mean_size": 0.0, "mean_absolute_difference_in_changes_between_members_as_percent_of_their_mean_size": 10.0}, "PBEsol against r²SCAN": {"on_each_member's_sign": {"agree": 2, "disagree": 0}, "on_each_pair's_order": {"agree": 1, "disagree": 0}, "mean_difference": -0.035, "mean_absolute_difference_as_percent_of_the_mean_size": 0.0, "mean_absolute_difference_in_changes_between_members_as_percent_of_their_mean_size": 11.3}}}, {"quantity": "shift from free MeSO3H's O bonded to S, in eV", "methods_and_checks": ["Plane-wave PAW DFT in VASP 6.6.1, as the difference of total energies with and without a core hole, corrected on a surface for the hole's periodic images. Each functional takes the same structure, which r²SCAN+rVV10 in our DFT code relaxed, mostly from a learned potential's proposal. Each element's binding energies are tied to one measured line, so the functionals' agreement on their size shows little, and it's their changes between members that test them. The runs have a frozen core, and on our test molecules r²SCAN's 2p shifts of Al, Si, P and S were on average 6 to 7% larger than all-electron PySCF's, by up to 0.6 eV, and some metals' were off by as large a share or more. A small shift whose initial- and final-state parts nearly cancel can be off by a larger one. A member with unlike atoms of an element gives the sort that its note names. Unless the quantity names an element, that atom can be of another element from one member to the next, as the one that binds comes first. Outside metals each face has its own zero, its vacuum level, so a change of binding energy between faces includes that of their potentials, and spectra wouldn't show it as it stands. Members can differ in their site and coverage, and their own records have the known errors."], "members": [{"member": "bare Ru(0001)", "note": "1s of O in MeSO3H, bonded to S, and to Ru of the surface; counted from free MeSO3H's O bonded to S; its sort is unchecked against measurements", "r²SCAN": -0.57, "RPBE": -0.77, "PBEsol": -0.6}, {"member": "Ru(0001), with a quarter layer of O in hcp hollows (2×2)", "note": "1s of O in MeSO3H, bonded to S, and to Ru of the surface; counted from free MeSO3H's O bonded to S; its sort is unchecked against measurements", "r²SCAN": -1.17, "RPBE": -1.29, "PBEsol": -1.14}], "agreement": {"margin": 0.1, "all methods": {"on_each_member's_sign": {"agree": 2, "disagree": 0}, "on_each_pair's_order": {"agree": 1, "disagree": 0}}, "RPBE against r²SCAN": {"on_each_member's_sign": {"agree": 2, "disagree": 0}, "on_each_pair's_order": {"agree": 1, "disagree": 0}, "mean_difference": -0.16, "mean_absolute_difference_as_percent_of_the_mean_size": 18.4, "mean_absolute_difference_in_changes_between_members_as_percent_of_their_mean_size": 13.3}, "PBEsol against r²SCAN": {"on_each_member's_sign": {"agree": 2, "disagree": 0}, "on_each_pair's_order": {"agree": 1, "disagree": 0}, "mean_difference": 0.0, "mean_absolute_difference_as_percent_of_the_mean_size": 3.4, "mean_absolute_difference_in_changes_between_members_as_percent_of_their_mean_size": 10.0}}}, {"quantity": "S 2p3/2 binding energy from the Fermi level, in eV", "methods_and_checks": ["Plane-wave PAW DFT in VASP 6.6.1, as the difference of total energies with and without a core hole, corrected on a surface for the hole's periodic images. Each functional takes the same structure, which r²SCAN+rVV10 in our DFT code relaxed, mostly from a learned potential's proposal. Each element's binding energies are tied to one measured line, so the functionals' agreement on their size shows little, and it's their changes between members that test them. The runs have a frozen core, and on our test molecules r²SCAN's 2p shifts of Al, Si, P and S were on average 6 to 7% larger than all-electron PySCF's, by up to 0.6 eV, and some metals' were off by as large a share or more. A small shift whose initial- and final-state parts nearly cancel can be off by a larger one. A member with unlike atoms of an element gives the sort that its note names. Unless the quantity names an element, that atom can be of another element from one member to the next, as the one that binds comes first. Outside metals each face has its own zero, its vacuum level, so a change of binding energy between faces includes that of their potentials, and spectra wouldn't show it as it stands. Members can differ in their site and coverage, and their own records have the known errors."], "members": [{"member": "bare Ru(0001)", "note": "2p3/2 of S in MeSO3H, bonded to 3 O and C; its sort is unchecked against measurements", "r²SCAN": 169.27, "RPBE": 168.93, "PBEsol": 168.78}, {"member": "Ru(0001), with a quarter layer of O in hcp hollows (2×2)", "note": "2p3/2 of S in MeSO3H, bonded to 3 O and C; its sort is unchecked against measurements", "r²SCAN": 168.4, "RPBE": 168.16, "PBEsol": 167.98}], "agreement": {"margin": 0.1, "all methods": {"on_each_member's_sign": {"agree": 2, "disagree": 0}, "on_each_pair's_order": {"agree": 1, "disagree": 0}}, "RPBE against r²SCAN": {"on_each_member's_sign": {"agree": 2, "disagree": 0}, "on_each_pair's_order": {"agree": 1, "disagree": 0}, "mean_difference": -0.29, "mean_absolute_difference_as_percent_of_the_mean_size": 0.2, "mean_absolute_difference_in_changes_between_members_as_percent_of_their_mean_size": 11.5}, "PBEsol against r²SCAN": {"on_each_member's_sign": {"agree": 2, "disagree": 0}, "on_each_pair's_order": {"agree": 1, "disagree": 0}, "mean_difference": -0.455, "mean_absolute_difference_as_percent_of_the_mean_size": 0.3, "mean_absolute_difference_in_changes_between_members_as_percent_of_their_mean_size": 8.0}}}, {"quantity": "shift from free MeSO3H's S bonded to 3 O and C, in eV", "methods_and_checks": ["Plane-wave PAW DFT in VASP 6.6.1, as the difference of total energies with and without a core hole, corrected on a surface for the hole's periodic images. Each functional takes the same structure, which r²SCAN+rVV10 in our DFT code relaxed, mostly from a learned potential's proposal. Each element's binding energies are tied to one measured line, so the functionals' agreement on their size shows little, and it's their changes between members that test them. The runs have a frozen core, and on our test molecules r²SCAN's 2p shifts of Al, Si, P and S were on average 6 to 7% larger than all-electron PySCF's, by up to 0.6 eV, and some metals' were off by as large a share or more. A small shift whose initial- and final-state parts nearly cancel can be off by a larger one. A member with unlike atoms of an element gives the sort that its note names. Unless the quantity names an element, that atom can be of another element from one member to the next, as the one that binds comes first. Outside metals each face has its own zero, its vacuum level, so a change of binding energy between faces includes that of their potentials, and spectra wouldn't show it as it stands. Members can differ in their site and coverage, and their own records have the known errors."], "members": [{"member": "bare Ru(0001)", "note": "2p3/2 of S in MeSO3H, bonded to 3 O and C; counted from free MeSO3H's S bonded to 3 O and C; its sort is unchecked against measurements", "r²SCAN": -0.55, "RPBE": -0.73, "PBEsol": -0.6}, {"member": "Ru(0001), with a quarter layer of O in hcp hollows (2×2)", "note": "2p3/2 of S in MeSO3H, bonded to 3 O and C; counted from free MeSO3H's S bonded to 3 O and C; its sort is unchecked against measurements", "r²SCAN": -1.25, "RPBE": -1.35, "PBEsol": -1.27}], "agreement": {"margin": 0.1, "all methods": {"on_each_member's_sign": {"agree": 2, "disagree": 0}, "on_each_pair's_order": {"agree": 1, "disagree": 0}}, "RPBE against r²SCAN": {"on_each_member's_sign": {"agree": 2, "disagree": 0}, "on_each_pair's_order": {"agree": 1, "disagree": 0}, "mean_difference": -0.14, "mean_absolute_difference_as_percent_of_the_mean_size": 15.6, "mean_absolute_difference_in_changes_between_members_as_percent_of_their_mean_size": 11.4}, "PBEsol against r²SCAN": {"on_each_member's_sign": {"agree": 2, "disagree": 0}, "on_each_pair's_order": {"agree": 1, "disagree": 0}, "mean_difference": -0.035, "mean_absolute_difference_as_percent_of_the_mean_size": 3.9, "mean_absolute_difference_in_changes_between_members_as_percent_of_their_mean_size": 4.3}}}, {"quantity": "C 1s binding energy from the Fermi level, in eV", "methods_and_checks": ["Plane-wave PAW DFT in VASP 6.6.1, as the difference of total energies with and without a core hole, corrected on a surface for the hole's periodic images. Each functional takes the same structure, which r²SCAN+rVV10 in our DFT code relaxed, mostly from a learned potential's proposal. Each element's binding energies are tied to one measured line, so the functionals' agreement on their size shows little, and it's their changes between members that test them. The runs have a frozen core, and on our test molecules r²SCAN's 2p shifts of Al, Si, P and S were on average 6 to 7% larger than all-electron PySCF's, by up to 0.6 eV, and some metals' were off by as large a share or more. A small shift whose initial- and final-state parts nearly cancel can be off by a larger one. A member with unlike atoms of an element gives the sort that its note names. Unless the quantity names an element, that atom can be of another element from one member to the next, as the one that binds comes first. Outside metals each face has its own zero, its vacuum level, so a change of binding energy between faces includes that of their potentials, and spectra wouldn't show it as it stands. Members can differ in their site and coverage, and their own records have the known errors."], "members": [{"member": "bare Ru(0001)", "note": "1s of C in MeSO3H, bonded to 3 H and S; its own record has a doubt; its sort is unchecked against measurements. With a hole in every cell the work function is under 2 eV, so the species probably draws too many electrons.", "r²SCAN": 287.02, "RPBE": 286.85, "PBEsol": 286.78}, {"member": "Ru(0001), with a quarter layer of O in hcp hollows (2×2)", "note": "1s of C in MeSO3H, bonded to 3 H and S; its sort is unchecked against measurements", "r²SCAN": 285.39, "RPBE": 285.4, "PBEsol": 285.28}], "agreement": {"margin": 0.1, "all methods": {"on_each_member's_sign": {"agree": 2, "disagree": 0}, "on_each_pair's_order": {"agree": 1, "disagree": 0}}, "RPBE against r²SCAN": {"on_each_member's_sign": {"agree": 2, "disagree": 0}, "on_each_pair's_order": {"agree": 1, "disagree": 0}, "mean_difference": -0.08, "mean_absolute_difference_as_percent_of_the_mean_size": 0.0, "mean_absolute_difference_in_changes_between_members_as_percent_of_their_mean_size": 11.0}, "PBEsol against r²SCAN": {"on_each_member's_sign": {"agree": 2, "disagree": 0}, "on_each_pair's_order": {"agree": 1, "disagree": 0}, "mean_difference": -0.175, "mean_absolute_difference_as_percent_of_the_mean_size": 0.1, "mean_absolute_difference_in_changes_between_members_as_percent_of_their_mean_size": 8.0}}}, {"quantity": "shift from free MeSO3H's C bonded to 3 H and S, in eV", "methods_and_checks": ["Plane-wave PAW DFT in VASP 6.6.1, as the difference of total energies with and without a core hole, corrected on a surface for the hole's periodic images. Each functional takes the same structure, which r²SCAN+rVV10 in our DFT code relaxed, mostly from a learned potential's proposal. Each element's binding energies are tied to one measured line, so the functionals' agreement on their size shows little, and it's their changes between members that test them. The runs have a frozen core, and on our test molecules r²SCAN's 2p shifts of Al, Si, P and S were on average 6 to 7% larger than all-electron PySCF's, by up to 0.6 eV, and some metals' were off by as large a share or more. A small shift whose initial- and final-state parts nearly cancel can be off by a larger one. A member with unlike atoms of an element gives the sort that its note names. Unless the quantity names an element, that atom can be of another element from one member to the next, as the one that binds comes first. Outside metals each face has its own zero, its vacuum level, so a change of binding energy between faces includes that of their potentials, and spectra wouldn't show it as it stands. Members can differ in their site and coverage, and their own records have the known errors."], "members": [{"member": "bare Ru(0001)", "note": "1s of C in MeSO3H, bonded to 3 H and S; counted from free MeSO3H's C bonded to 3 H and S; its own record has a doubt; its sort is unchecked against measurements. With a hole in every cell the work function is under 2 eV, so the species probably draws too many electrons.", "r²SCAN": -0.07, "RPBE": -0.3, "PBEsol": -0.15}, {"member": "Ru(0001), with a quarter layer of O in hcp hollows (2×2)", "note": "1s of C in MeSO3H, bonded to 3 H and S; counted from free MeSO3H's C bonded to 3 H and S; its sort is unchecked against measurements", "r²SCAN": -1.53, "RPBE": -1.59, "PBEsol": -1.52}], "agreement": {"margin": 0.1, "all methods": {"on_each_member's_sign": {"agree": 1, "disagree": 0, "too_close_to_tell": 1}, "on_each_pair's_order": {"agree": 1, "disagree": 0}}, "RPBE against r²SCAN": {"on_each_member's_sign": {"agree": 1, "disagree": 0, "too_close_to_tell": 1}, "on_each_pair's_order": {"agree": 1, "disagree": 0}, "mean_difference": -0.145, "mean_absolute_difference_as_percent_of_the_mean_size": 18.1, "mean_absolute_difference_in_changes_between_members_as_percent_of_their_mean_size": 11.6}, "PBEsol against r²SCAN": {"on_each_member's_sign": {"agree": 1, "disagree": 0, "too_close_to_tell": 1}, "on_each_pair's_order": {"agree": 1, "disagree": 0}, "mean_difference": -0.035, "mean_absolute_difference_as_percent_of_the_mean_size": 5.6, "mean_absolute_difference_in_changes_between_members_as_percent_of_their_mean_size": 6.2}}}, {"quantity": "shift from free MeSO3H's O bonded to H and S, in eV", "methods_and_checks": ["Plane-wave PAW DFT in VASP 6.6.1, as the difference of total energies with and without a core hole, corrected on a surface for the hole's periodic images. Each functional takes the same structure, which r²SCAN+rVV10 in our DFT code relaxed, mostly from a learned potential's proposal. Each element's binding energies are tied to one measured line, so the functionals' agreement on their size shows little, and it's their changes between members that test them. The runs have a frozen core, and on our test molecules r²SCAN's 2p shifts of Al, Si, P and S were on average 6 to 7% larger than all-electron PySCF's, by up to 0.6 eV, and some metals' were off by as large a share or more. A small shift whose initial- and final-state parts nearly cancel can be off by a larger one. A member with unlike atoms of an element gives the sort that its note names. Unless the quantity names an element, that atom can be of another element from one member to the next, as the one that binds comes first. Outside metals each face has its own zero, its vacuum level, so a change of binding energy between faces includes that of their potentials, and spectra wouldn't show it as it stands. Members can differ in their site and coverage, and their own records have the known errors."], "members": [{"member": "bare Ru(0001)", "note": "1s of O in MeSO3H, bonded to H and S; counted from free MeSO3H's O bonded to H and S; its sort is unchecked against measurements", "r²SCAN": -1.62, "RPBE": -1.76, "PBEsol": -1.59}, {"member": "Ru(0001), with a quarter layer of O in hcp hollows (2×2)", "note": "1s of O in MeSO3H, bonded to H and S; counted from free MeSO3H's O bonded to H and S; its sort is unchecked against measurements", "r²SCAN": -2.01, "RPBE": -2.08, "PBEsol": -1.97}], "agreement": {"margin": 0.1, "all methods": {"on_each_member's_sign": {"agree": 2, "disagree": 0}, "on_each_pair's_order": {"agree": 1, "disagree": 0}}, "RPBE against r²SCAN": {"on_each_member's_sign": {"agree": 2, "disagree": 0}, "on_each_pair's_order": {"agree": 1, "disagree": 0}, "mean_difference": -0.105, "mean_absolute_difference_as_percent_of_the_mean_size": 5.8, "mean_absolute_difference_in_changes_between_members_as_percent_of_their_mean_size": 17.9}, "PBEsol against r²SCAN": {"on_each_member's_sign": {"agree": 2, "disagree": 0}, "on_each_pair's_order": {"agree": 1, "disagree": 0}, "mean_difference": 0.035, "mean_absolute_difference_as_percent_of_the_mean_size": 1.9, "mean_absolute_difference_in_changes_between_members_as_percent_of_their_mean_size": 2.6}}}, {"quantity": "shift from the substrate's own line, of a surface atom that the species has changed, in eV", "methods_and_checks": ["Plane-wave PAW DFT in VASP 6.6.1, as the difference of total energies with and without a core hole, corrected on a surface for the hole's periodic images. Each functional takes the same structure, which r²SCAN+rVV10 in our DFT code relaxed, mostly from a learned potential's proposal. Each element's binding energies are tied to one measured line, so the functionals' agreement on their size shows little, and it's their changes between members that test them. The runs have a frozen core, and on our test molecules r²SCAN's 2p shifts of Al, Si, P and S were on average 6 to 7% larger than all-electron PySCF's, by up to 0.6 eV, and some metals' were off by as large a share or more. A small shift whose initial- and final-state parts nearly cancel can be off by a larger one. A member with unlike atoms of an element gives the sort that its note names. Unless the quantity names an element, that atom can be of another element from one member to the next, as the one that binds comes first. Outside metals each face has its own zero, its vacuum level, so a change of binding energy between faces includes that of their potentials, and spectra wouldn't show it as it stands. Members can differ in their site and coverage, and their own records have the known errors."], "members": [{"member": "bare Ru(0001)", "note": "3d5/2 of surface Ru bonded to 9 Ru, and to O of the species; its sort is unchecked against measurements", "r²SCAN": -0.23, "RPBE": -0.24, "PBEsol": -0.2}, {"member": "Ru(0001), with a quarter layer of O in hcp hollows (2×2)", "note": "3d5/2 of surface Ru bonded to 9 Ru, and to O of the species; its sort is unchecked against measurements", "r²SCAN": -0.28, "RPBE": -0.26, "PBEsol": -0.22}], "agreement": {"margin": 0.1, "all methods": {"on_each_member's_sign": {"agree": 2, "disagree": 0}, "on_each_pair's_order": {"agree": 0, "disagree": 0, "too_close_to_tell": 1}}, "RPBE against r²SCAN": {"on_each_member's_sign": {"agree": 2, "disagree": 0}, "on_each_pair's_order": {"agree": 0, "disagree": 0, "too_close_to_tell": 1}, "mean_difference": 0.005, "mean_absolute_difference_as_percent_of_the_mean_size": 5.9, "mean_absolute_difference_in_changes_between_members_as_percent_of_their_mean_size": null}, "PBEsol against r²SCAN": {"on_each_member's_sign": {"agree": 2, "disagree": 0}, "on_each_pair's_order": {"agree": 0, "disagree": 0, "too_close_to_tell": 1}, "mean_difference": 0.045, "mean_absolute_difference_as_percent_of_the_mean_size": 17.6, "mean_absolute_difference_in_changes_between_members_as_percent_of_their_mean_size": null}}}]}